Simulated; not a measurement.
{"subject": "Segregation of Si in place of Al to the coincidence interface of Al3Sc(111) with Ti-terminated TiN(111)", "series": ["Guests in place of Al at the coincidence interface of Al3Sc(111) with Ti-terminated TiN(111), in which the guest changes", "Si in place of Al at the interfaces of Al3Sc (L12), in which the other material or the faces that meet changes"], "method": "Plane-wave PAW r²SCAN, at a cutoff of 510 eV, with no spin–orbit coupling, zero-point energy or entropy. The periodic cell has 156 sites and one guest for every 0.87 nm² of the interface, 10.0 Å from its images. Its size is fixed, and its second interface, whose atoms are held, is 14.3 Å away across the Al3Sc. The learned potential PET-MAD proposed forms at the interface from 20 starts. r²SCAN relaxed 2 of those forms, mostly the likeliest to be lowest. The perfect crystal, in a cell of 108 sites, was searched likewise. Throughout, the perfect crystal included, the guest replaces one Al atom. It may prefer another sort of site, which isn't compared here. A guest beside a vacancy wasn't tried, and a large one may lie lower there. Nor was it tried on the sites of the TiN or inside that, where it may lie lower. Relaxations ran to 0.015 eV/Å, looser than the program's default, on 4 k-points with a Gaussian smearing of 0.25 eV. Each energy is a single point on 28 k-points, at a smearing of 0.15 eV, with a search for lower electronic states, extrapolated to no smearing. In those the program solves a few k-points and interpolates to the rest, which isn't its default, and the search's trials take a coarser mesh. The other cells' meshes are about as dense. The other methods are such single points on r²SCAN's lowest structures, scaled to their own volume of Al3Sc: PBEsol (480 eV, lengths × 0.9961) and RPBE (480 eV, lengths × 1.0128). Neighbours are an element's atoms up to 1.25 times as far as its nearest. A Bader charge is left out where the program warned that the basins are ill-defined. A segregation energy is a form's energy less that of the guest's lowest form in the perfect crystal, so a negative one means that the interface binds it. Whether the guest would dissolve or precipitate isn't tested.", "known_errors": "In our tests on 6 cases at interfaces, twice the area moved the lowest segregation energy by 0.04 eV on average (8% of the mean size, and at most 0.11 eV), and the change in the work of separation by 0.07 eV on average (8% of the mean size, and at most 0.18 eV). Harder searches on other potentials found a form over 0.05 eV lower, in the bulk or at the interface, in none of 20 random cases, and on the faces in 4 of 20. None of those tests had a compound wire or SiO2. ", "lab_check": "Too few measurements could be compared to pass or fail our segregation energies at interfaces. Against the only one, a loosely measured enthalpy at Al's interface with Al₂O₃, r²SCAN bound the guest too weakly, by 57% of the measured size.", "clean_interface": {"method": "r²SCAN", "surface_cells_of_wire_and_partner": [1, 4], "angle_between_their_shortest_lattice_vectors_deg": 0.0, "wire_strain_percent": 0, "partner_principal_strains_percent": [-3.4, -3.4], "wire_thickness_A": 14.3, "partner_thickness_A": 9.7, "wire_atoms_in_a_full_layer": 12, "wire_atoms_added_at_the_interface": 0, "wires_outer_layers": [{"atoms": 12, "spacing_from_the_partners_first_layer_A": 2.33}], "pairs_across_the_interface": {"Al-N": {"shortest_A": 3.82}, "Al-Ti": {"shortest_A": 2.82, "within_3.37_A": {"pairs_per_nm2": 31.1, "mean_A": 2.82}}, "Sc-N": {"shortest_A": 4.02}, "Sc-Ti": {"shortest_A": 3.0, "within_3.96_A": {"pairs_per_nm2": 10.4, "mean_A": 3.0}}}, "work_of_separation_J_m2": 3.97, "work_of_parting_one_layer_within_the_wire_J_m2": 2.72, "found_by": "learned potentials' searches over translations and the number of the wire's formula units, with the lowest forms relaxed in r²SCAN. The orientation and termination were chosen, and the interface was kept sharp."}, "in_the_perfect_crystal": [{"form": "in place of Al", "r²SCAN": {"site_without_the_guest": {"neighbours": "4 Sc at a mean 2.89 Å and 8 Al at a mean 2.89 Å", "Voronoi_volume_A3": 17.1}, "guest_to_neighbours_A": {"Sc": [2.83, 2.83, 2.83, 2.83], "Al": [2.9, 2.9, 2.9, 2.9, 2.91, 2.91, 2.91, 2.91]}, "guest_Voronoi_volume_A3": 16.8, "largest_move_of_the_host_A": 0.06, "guest_Bader_charge_e": -1.6}}], "at_the_interface": [{"form": "in place of Al, 1.1 Å from the plane", "such_places_per_nm2": 10.37, "r²SCAN": {"site_without_the_guest": {"neighbours": "6 Al at a mean 2.91 Å, 3 Ti at a mean 2.82 Å, 3 Sc at a mean 2.93 Å and 3 N at a mean 3.84 Å", "Voronoi_volume_A3": 17.1}, "guest_to_neighbours_A": {"Ti": [2.71, 2.71, 2.74], "Al": [2.76, 2.76, 3.06, 3.06, 3.07, 3.07], "Sc": [2.84, 2.84, 3.02], "N": [3.71, 3.77, 3.77]}, "guest_Voronoi_volume_A3": 16.8, "largest_move_of_the_host_A": 0.09, "segregation_energy_eV": -0.37}}, {"form": "in place of Al, 3.6 Å from the plane", "such_places_per_nm2": 10.37, "r²SCAN": {"site_without_the_guest": {"neighbours": "4 Sc at a mean 2.87 Å and 8 Al at a mean 2.91 Å", "Voronoi_volume_A3": 17.2}, "guest_to_neighbours_A": {"Sc": [2.76, 2.79, 2.82, 2.82], "Al": [2.88, 2.88, 2.89, 2.89, 2.94, 2.95, 3.01, 3.01]}, "guest_Voronoi_volume_A3": 16.9, "largest_move_of_the_host_A": 0.09, "guest_Bader_charge_e": -1.57, "segregation_energy_eV": -0.09}}], "lowest_form": {"segregation_energy_eV": {"r²SCAN": -0.37, "PBEsol": -0.35, "RPBE": -0.34}, "agreement": "The methods agree on the sign. In r²SCAN, PBEsol and RPBE the interface binds the guest. They span 0.03 eV, or 8% of the largest."}, "cohesion": {"method": "The cell is parted between its two materials by 13 Å of vacuum, with a dipole correction, and relaxed. The change in the work of separation is the guest's energy on the faces less that in its lowest form at the interface (Rice and Wang's measure), so a positive one strengthens it and a negative one embrittles it. This is ideal brittle parting, with no plasticity, and it matters only as far as the guest gathers there. r²SCAN relaxed 3 of the potential's forms on the faces. The two materials stay joined at the cell's second interface.", "lab_check": "This sort missed its lab check, of the sign of a guest's effect on adhesion. With the guest in the lowest form that counted on either face, r²SCAN (in some cases r²SCAN+rVV10) had the right sign in 12 of 13 cases where it lowers a measured adhesion, and in 6 of 11 where it raises one (3 of 11 before we found values on oxides' faces unsound, and stopped counting them). With the guest kept on the wire's face those were 9 of 13 and 9 of 11. Most of the measurements are loose, and a bare face can be far more reactive than a real one.", "doubts": ["Some of these results are doubtful; see the notes after them."], "with_the_guest_on_the_face_of_the_wire": {"form": "in place of Al, 0.1 Å beneath the outermost plane of the face of Al3Sc", "r²SCAN": {"site_without_the_guest": {"neighbours": "6 Al at a mean 2.91 Å and 3 Sc at a mean 2.94 Å"}, "guest_to_neighbours_A": {"Sc": [2.81, 2.82, 2.92], "Al": [2.81, 2.81, 2.84, 2.85, 2.98, 2.99]}, "largest_move_of_the_host_A": 0.09, "guest_Bader_charge_e": -1.46, "change_in_work_function_eV": -0.02, "segregation_energy_eV": -0.56}, "change_in_work_of_separation_eV_per_guest": {"r²SCAN": -0.19, "PBEsol": -0.13, "RPBE": -0.16}, "at_this_coverage": {"r²SCAN": {"J_m2": -0.04, "percent_of_the_clean_work": -0.9}}, "agreement": "The methods agree on the sign. In r²SCAN, PBEsol and RPBE it lowers the work of separation of the interface. They span 0.06 eV, or 32% of the largest."}, "with_the_guest_on_the_face_of_the_other_material": {"form": "1.9 Å beyond the outermost plane of the face of TiN, with one Al site left empty on the other face", "r²SCAN": {"site_without_the_guest": {"neighbours": "6 Al at a mean 2.91 Å and 3 Sc at a mean 2.94 Å"}, "guest_to_neighbours_A": {"Ti": [2.52, 2.52, 2.52]}, "largest_move_of_the_host_A": 0.2, "guest_Bader_charge_e": -1.15, "change_in_work_function_eV": 0.14, "segregation_energy_eV": 0.41}, "change_in_work_of_separation_eV_per_guest": {"r²SCAN": 0.78, "PBEsol": 0.94, "RPBE": 0.67}, "at_this_coverage": {"r²SCAN": {"J_m2": 0.14, "percent_of_the_clean_work": 3.6}}, "agreement": "The methods agree on the sign. In r²SCAN, PBEsol and RPBE it raises the work of this parting, which isn't the easiest. They span 0.27 eV, or 29% of the largest."}, "notes_on_the_results": {"doubts": ["In r²SCAN, PBEsol and RPBE, on the faces, the cell without the guest is magnetic, and the guest can change its moments.", "The clean Al3Sc parts more easily within itself, so this isn't where the joint would break, and its own atoms may also gain by staying on the other face."]}}, "structure": {"about": "The lowest form at the interface, relaxed in r²SCAN, in Å, from the guest outwards. The interface is normal to z.", "cell": [[8.669, 5.005, 0.0], [-8.669, 5.005, 0.0], [0.0, 0.0, 23.978]], "atoms": "Si 0.00 0.00 0.00; Ti 0.08 1.60 2.18; Ti -1.34 -0.87 2.18; Ti 1.52 -0.88 2.10; Al -2.76 -0.01 -0.10; Al -1.38 2.39 -0.10; Sc -1.32 -2.50 -0.30; Sc 1.50 2.39 -0.30; Sc 1.49 -0.86 -2.48; Al 1.55 -2.64 -0.09; Al 3.06 -0.02 -0.09; Al -1.38 -0.87 -2.60; Al 0.07 1.63 -2.60; N -1.35 0.78 3.37; N 1.54 0.77 3.35; N 0.10 -1.72 3.35; Ti -2.79 1.61 2.20; Ti 2.99 1.62 2.20; Ti 0.10 -3.40 2.20; Al -2.79 1.61 -2.57; Al 0.10 -3.40 -2.56; Al 2.99 1.61 -2.57; Ti 0.09 -0.06 4.59; N 0.09 3.28 3.36; N -2.80 -1.72 3.36; N 2.97 -1.72 3.35; Ti -1.35 4.11 2.13; Ti -4.23 -0.88 2.13; Ti 1.54 4.12 2.19; Ti -2.80 -3.39 2.19; Sc -4.25 2.45 -0.29; Ti 4.43 -0.88 2.20; Sc -4.24 -0.88 -2.55; Sc -1.36 4.12 -2.55; Al 4.43 2.41 -0.10; Sc -1.36 0.78 -4.92; Al 4.41 -0.86 -2.56; Al 1.53 0.77 -4.93; Al 0.10 -1.72 -4.93; Ti -1.35 2.45 4.59; Ti -2.79 -0.06 4.59; Ti 1.54 2.45 4.58; Ti -1.35 -2.56 4.58; N -2.79 3.29 3.36; N -4.24 0.77 3.36; Ti 2.99 -0.06 4.59; Ti 1.54 -2.56 4.59; N 4.43 0.78 3.36; Al -5.74 -0.05 -0.10; Al 5.84 -0.01 -0.10; Al 0.09 3.29 -4.94; Al -2.80 -1.72 -4.94; Al 2.96 -1.71 -4.92; N 0.09 1.61 5.87; N -1.35 -0.89 5.87; N 1.54 -0.89 5.87; Ti -5.69 1.61 2.20; Al -5.72 1.61 -2.56; Al -4.25 0.78 -4.94; Al -2.80 3.29 -4.94; Al 5.85 1.60 -2.56; Sc 4.42 0.78 -4.92; N -2.80 1.61 5.87; Ti -4.24 2.45 4.59; N 2.98 1.61 5.87; N 0.09 -3.39 5.87; N -5.68 -1.72 3.36; Ti 4.43 2.44 4.59; N -1.35 4.11 5.87; N -4.24 -0.89 5.87; Al 0.10 -0.06 -7.29; Ti -5.69 -0.06 4.59; Ti -1.35 0.78 7.15; N 1.54 4.11 5.87; Ti 1.54 0.78 7.14; Ti 0.09 -1.73 7.14; N 4.43 -0.89 5.87; Ti 5.87 -0.05 4.59; Al -7.13 -0.86 -2.56; Al -5.69 -1.72 -4.93; Al -2.80 -0.06 -7.30; Al -1.35 2.45 -7.30; Ti 0.10 3.28 7.14; Ti -2.79 -1.72 7.14; Sc 1.54 2.45 -7.32; Sc -1.35 -2.56 -7.32; Al 2.97 -0.06 -7.29; Al 1.53 -2.55 -7.29; N -7.13 0.78 3.36; Ti 2.98 -1.72 7.14; N 7.32 0.77 3.36; N -5.69 1.61 5.87; Ti -2.80 3.28 7.15; Ti -4.24 0.78 7.15; N 0.10 -0.06 8.38; Ti 2.98 3.28 7.14; Ti -1.35 -4.22 7.15; Ti 4.43 0.78 7.15; N 5.87 1.61 5.87; Al -8.54 -0.03 -0.10; Sc -7.14 0.78 -4.92; Sc -4.25 2.45 -7.31; Al 0.09 4.95 -7.30; Al -4.24 -2.55 -7.30; N -1.35 2.45 8.38; N -2.80 -0.06 8.38; Al 7.31 0.78 -4.93; N 1.54 2.45 8.37; N -1.35 -2.56 8.37; N 2.98 -0.06 8.38; N 1.54 -2.55 8.38; Al -5.69 -0.05 -7.30; Al 5.87 -0.06 -7.30; Ti 0.10 1.62 9.54; Ti -1.35 -0.90 9.54; N -4.24 2.45 8.37; Ti -8.57 -0.05 4.59; N 0.09 4.94 8.38; N -4.24 -2.55 8.38; Ti 1.54 -0.89 9.60; Al 0.11 1.62 -9.67; Al -1.35 -0.91 -9.67; Sc 1.54 -0.89 -9.68; Ti -2.80 1.62 9.54; N -5.68 -0.06 8.38; Ti 2.98 1.62 9.54; Ti 0.09 -3.39 9.54; Ti -7.13 0.78 7.15; Al -2.81 1.62 -9.67; N 5.88 -0.06 8.38; Al 2.97 1.62 -9.67; Al 0.08 -3.38 -9.67; Ti 1.54 4.11 9.54; Ti -2.79 -3.39 9.54; Ti -1.35 4.11 9.60; Ti -4.24 -0.89 9.60; Ti 4.43 -0.90 9.54; Sc -1.35 4.12 -9.68; Sc -4.24 -0.89 -9.68; Al 1.54 4.09 -9.67; Al -2.78 -3.38 -9.67; Al 4.43 -0.91 -9.67; Ti -5.68 1.62 9.54; Al -5.67 1.62 -9.67; Al 1.54 0.83 11.84; Al 0.05 -1.75 11.84; Sc -1.35 0.78 -11.95; Al 0.14 3.25 11.84; Al -2.75 -1.75 11.84; Al 3.03 -1.75 11.84; Al -2.84 3.25 11.84; Al -4.24 0.83 11.84; Al 2.94 3.25 11.84; Al -1.35 -4.17 11.84; Sc 4.43 0.78 -11.95; Sc -7.13 0.78 -11.95"}, "run_times": ["relaxations with the learned potential PET-MAD, which propose the guest's sites, 3 runs (108 to 156 atoms): 76 to 203 s each on 16 vCPUs (AMD EPYC).", "r²SCAN relaxation, 6 runs (108 to 156 atoms): 76 to 837 s each on 8 vCPUs (AMD EPYC, AMD EPYC 9755, Intel Xeon).", "r²SCAN single point, with a search for lower electronic states, in the DFT code, 2 runs (108 atoms): 228 to 355 s each on 8 vCPUs (AMD EPYC).", "PBEsol stresses of the perfect crystal, for its lattice, in the DFT code (4 atoms): 5 s on 16 vCPUs (AMD EPYC).", "PBEsol single point, with a search for lower electronic states, in the DFT code, 2 runs (108 atoms): 107 to 137 s each on 8 vCPUs (AMD EPYC).", "RPBE stresses of the perfect crystal, for its lattice, in the DFT code (4 atoms): 5 s on 16 vCPUs (AMD EPYC).", "RPBE single point, with a search for lower electronic states, in the DFT code, 2 runs (108 atoms): 145 to 166 s each on 8 vCPUs (AMD EPYC, Intel Xeon).", "r²SCAN single point, with a search for lower electronic states, in the DFT code, 2 runs (156 atoms): 36 to 145 s each on one H200.", "r²SCAN single point, with a search for lower electronic states, in the DFT code, 2 runs (156 atoms): 447 to 729 s each on 16 vCPUs (AMD EPYC, Intel Xeon).", "PBEsol single point, with a search for lower electronic states, in the DFT code (156 atoms): 418 s on 16 vCPUs (Intel Xeon).", "PBEsol single point, with a search for lower electronic states, in the DFT code, 2 runs (156 atoms): 19 to 53 s each on one H200.", "RPBE single point, with a search for lower electronic states, in the DFT code (156 atoms): 265 s on 16 vCPUs (AMD EPYC).", "RPBE single point, with a search for lower electronic states, in the DFT code, 2 runs (156 atoms): 28 to 59 s each on one H200.", "r²SCAN relaxation (156 atoms): 30 s on one H200.", "r²SCAN relaxation, 4 runs (156 atoms): 359 to 777 s each on 16 vCPUs (AMD EPYC, Intel Xeon).", "r²SCAN single point, with a search for lower electronic states, in the DFT code, 2 runs (156 atoms): 1,298 to 2,510 s each on 32 vCPUs (AMD EPYC, Intel Xeon).", "PBEsol single point, with a search for lower electronic states, in the DFT code, 2 runs (156 atoms): 50 to 59 s each on one H100.", "RPBE single point, with a search for lower electronic states, in the DFT code, 2 runs (156 atoms): 64 to 86 s each on one H100."]}